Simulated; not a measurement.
{"formula": "AgCd2AlSe4", "space_group": "I-42m", "property": "surface energy and band edges", "of": {"face": "(1 0 1)", "termination": "half a plane of Ag, with Se at 0.81 Å beneath it as cut"}, "method": {"name": "r²SCAN+rVV10 on a slab, with HSE06 for the band edges that are marked so", "program": "dft", "known_error": "In our tests on ten faces, ionisation energies were on average 0.4 eV off in HSE06 and 0.8 in r²SCAN, and up to 1.1 and 1.7 too low (MgO), and seven faces' affinities 0.3 and 0.4 eV off on average, and up to 0.9 and 1.2; the surface energy is untested."}, "notes": ["The band edges are the crystal's own, and leave out the face's states in the gap.", "The cut leaves half of one plane on each side, and a face that ends in a whole plane can have very different values.", "The cut breaks 5.1 Ag–Se (2.66 Å) and 5.1 Cd–Se (2.64 Å) bonds per nm², for the two new faces together.", "The slab is bare and stoichiometric. A learned potential (PET-OMat) chose its cut and starting positions, from which r²SCAN+rVV10 relaxed it, with its middle held. A reconstruction may have been missed.", "The remaining notes are on the crystal's structure and ground state.", "r²SCAN+rVV10 puts Cu's and Ag's filled d levels too high, so such a compound's gap is typically 0.6 to 1.1 eV too narrow, and can close."], "caution": "Some of these results are doubtful; see the notes after them.", "values": {"surface_energy_J_per_m2": 0.52, "ionisation_energy_eV": 5.93, "electron_affinity_eV": 4.64, "ionisation_energy_hse06_eV": 6.27, "electron_affinity_hse06_eV": 4.42, "gap_at_face_eV": 1.17, "filled_surface_states_above_valence_top_eV": 0.12, "tensile_surface_stress_averaged_over_directions_N_per_m": -0.1, "outer_atoms_move_out_from_slab_middle_A": {"Ag": -1.14}}, "structure": {"cell": {"a": 6.048, "c": 11.497}, "sites": [["Ag", "2a", 0, 0, 0], ["Cd", "4d", 0, 0.5, 0.25], ["Al", "2b", 0, 0, 0.5], ["Se", "8i", 0.2317, 0.2317, 0.3836]], "relaxed_in": "r²SCAN+rVV10", "starting_structure": "a calculated one, made by putting other elements into a structure from the Materials Project or the Crystallography Open Database and relaxing it with the learned potential PET-OMat", "slab": {"atoms": 64, "thickness_A": 21.4, "surface_cell": {"a": 6.05, "b": 12.99, "gamma": 90.0}}}, "ground_state": {"method": "r²SCAN+rVV10", "program": "dft", "energy_above_hull_meV_per_atom": 0, "magnetic_order": "none"}, "notes_on_the_results": {"notes": ["Relaxing moves Ag atoms by up to 1.3 Å, so the values are of a face that has rearranged, and may no longer end as it was cut."]}, "run_times": {"this_property": ["The learned potential PET-OMat, first guess at the structure, which DFT may not use (8 atoms): 9 s on 4 vCPUs (AMD EPYC).", "The learned potential PET-OMat, screening and relaxations of candidate slabs, 3 runs (at most 128 atoms): from 48 s (1 face) to 6.8 min (13 faces) on 16 vCPUs (AMD EPYC), summing to 8.6 min.", "r²SCAN+rVV10 single point, 5 runs (cell with vacuum): from 23 s (40 atoms, 9 k-points) to 77 s (64 atoms, 8 k-points) on 16 vCPUs (AMD EPYC), summing to 3.2 min.", "r²SCAN+rVV10 single point, 8 runs: from 9 s (8 atoms, 54 k-points) to 51 s (24 atoms, 16 k-points, cell with vacuum) on 4 vCPUs (AMD EPYC), summing to 3.9 min.", "r²SCAN+rVV10 relaxation in a fixed cell, 6 runs (cell with vacuum): from 18 s (32 atoms, 9 k-points, 3 steps) to 2.0 min (64 atoms, 6 k-points, 6 steps) on 16 vCPUs (AMD EPYC), summing to 5.0 min.", "r²SCAN+rVV10 single point with band energies, 3 runs (cell with vacuum): from 41 s (32 atoms, 16 k-points, bands at 16 k-points) to 2.5 min (64 atoms, 8 k-points, bands at 14 k-points) on 16 vCPUs (AMD EPYC), summing to 4.0 min.", "r²SCAN+rVV10 single point with band energies, 2 runs (8 atoms, bands at 1 k-point): 8 s (32 k-points) and 11 s (75 k-points) on 4 vCPUs (AMD EPYC).", "HSE06 single point with band energies (8 atoms, 75 k-points, bands at 2 k-points): 35 s on 16 vCPUs (AMD EPYC).", "HSE06 single point, 2 runs (24 atoms, 4 k-points, cell with vacuum): 4.0 to 5.0 min each on 16 vCPUs (AMD EPYC).", "HSE06 single point (48 atoms, 2 k-points, cell with vacuum): 11 min on 32 vCPUs (AMD EPYC).", "Together these used 14 vCPU-hours.", "These runs were for 3 cuts of its faces together."]}}